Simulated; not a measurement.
{"formula": "CuInTe2", "space_group": "I-42d", "property": "point defect", "of": {"defect": "Mg on Cu's site"}, "method": {"name": "HSE06 supercell at one k-point, with the atoms held where r²SCAN+rVV10 left them after a search in PBEsol, and corrected for its size", "program": "VASP 6.6.1, with our DFT code for the band gap and the permittivities, and pydefect 0.10.1 for the correction", "known_error": "Twenty donors' levels were 0.13 eV from measured ones on average, but the eight deeper than 0.1 eV were 0.3 off and the worst 1.2."}, "notes": ["Charges from +1 to −1 were calculated, in a supercell of 48 atoms whose images lie 11.6 Å apart. There, at one mean-value k-point, away from Γ, VASP relaxed seven defect structures with PBEsol, and then, with r²SCAN+rVV10, the best at each charge that the defect held. A relaxation stops, often at its first step in the second functional, once it is predicted to gain under 4 meV more in the first or 8 meV in the second, and that gain is counted. One that runs out of steps may have up to 50 meV left. The size correction (after Kumagai and Oba) uses a static permittivity of 12.0 to 12.4 by axis, from our DFT code's perturbation theory with r²SCAN. That functional gives this crystal a direct gap of only 0.48 eV, so the permittivity is a rough one, from a coarse k-mesh that avoids the points of high symmetry.", "A DX centre isn't ruled out, since the search has missed that deep state of charge −1 in other such donors. Only the nearest neighbours are listed, so longer bonds may be left out.", "A shallow level's depth isn't the hybrid's own, since the model takes its mass and permittivity from the study in r²SCAN.", "The remaining notes are on the crystal's structure and ground state.", "The ground state's two gaps alone don't show whether spin–orbit coupling has inverted the bands.", "r²SCAN+rVV10 puts Cu's and Ag's filled d levels too high, so such a compound's gap is typically 0.6 to 1.1 eV too narrow, and can close.", "With spin–orbit coupling a gap in r²SCAN+rVV10 is usually too narrow, unless the bands are inverted, so it needn't be nearer the real one than the gap without."], "caution": "Some of these results are doubtful; see the notes after them.", "values": {"host_band_gap_eV": 1.02, "stable_charges": [1, 0], "further_charges_may_be_stable": true, "transition_levels": [{"charges": "+1/0", "above_valence_band_eV": 1.02, "below_conduction_band_eV": 0.0, "kind": "shallow donor"}]}, "structure": {"cell": {"a": 6.197, "c": 12.416}, "sites": [["Cu", "4a", 0, 0, 0], ["In", "4b", 0, 0, 0.5], ["Te", "8d", 0.2157, 0.25, 0.125]], "relaxed_in": "r²SCAN+rVV10", "starting_structure": "a measured one from the Crystallography Open Database"}, "ground_state": {"method": "r²SCAN+rVV10", "program": "our DFT code", "energy_above_hull_meV_per_atom": 0, "magnetic_order": "none"}, "notes_on_the_results": {"notes": ["VASP then ran HSE06 on two of the defect's structures and on the perfect cell, with the atoms held. Those are the states that were stable in r²SCAN or might become so, and the hybrid hasn't tested any other charge. The valence-band top is the perfect cell's highest level, moved by r²SCAN's step from its k-point to the true top, and the gap of 1.0 eV is HSE06's by our DFT code. These values leave out spin–orbit coupling, which narrows the ground state's gap by 0.18 eV.", "As the Fermi level rises through the gap, the defect's charge goes from +1 to 0. (+1/0) is shallow: no deeper state of its electron was found, and a hydrogen-like model with a calculated band mass of 0.085 free-electron masses binds it by under 0.01 eV. No negative state was found to be stable in the gap.", "Counting from the valence-band top, the study from r²SCAN+rVV10's energies, in the same gap, has (+1/0) shallow, under 0.01 eV from the conduction-band bottom by a hydrogen-like model.", "At a charge of +1, it has 4 Te at 2.75 Å, where Cu had 4 Te at 2.57 Å.", "In HSE06 some of the charge is in a band at a charge of 0, so that state is left out.", "These further numbers aren't settled. A state at a charge of 0 isn't counted, since some of the charge is in a band. If it is counted, then by HSE06's own states, at +1 and 0, (+1/0) lies 0.52 eV inside the conduction band. The energy of so spread an electron depends on the cell. At its one k-point, the perfect crystal's lowest empty level lies 0.70 eV above the conduction-band bottom, and the electron gains up to 0.09 eV by exchange with itself."]}, "run_times": {"this_property": ["Our DFT code, r²SCAN single point, 2 runs (8 atoms): 7 s (36 k-points) and 10 s (144 k-points) on 4 vCPUs (AMD EPYC).", "Our DFT code, r²SCAN single point with band energies, 3 runs (8 atoms): from 9 s (75 k-points, bands at 4 k-points) to 18 s (5×5×5 k-mesh, bands at 61 k-points) on 4 vCPUs (AMD EPYC), summing to 38 s.", "Our DFT code, HSE06 single point with band energies (8 atoms, 75 k-points, bands at 1 k-point): 62 s on 16 vCPUs (AMD EPYC).", "Our DFT code, r²SCAN DFPT permittivity and Born charges with their ground state (8 atoms, 32 k-points): 6.4 min on 4 vCPUs (AMD EPYC).", "Our DFT code, r²SCAN DFPT Γ-point phonons with their ground state (8 atoms, 32 k-points): 18 min on 4 vCPUs (AMD EPYC).", "pydefect, finite-size charge corrections, 7 runs: 2 s each on 4 vCPUs (AMD EPYC), summing to 14 s.", "Its runs, timed or not, include those on the perfect crystal, and the semilocal search for the defect's structures."]}}